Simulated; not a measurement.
{"formula": "Zr5Pb3", "space_group": "P6_3/mcm", "property": "relaxed structure and ground state", "method": {"name": "PBE", "program": "dft", "in_general": "The crystal is relaxed with density functional theory in a plane-wave PAW code, using PBE, a GGA functional, with spin. DFT starts from a learned potential's guess (PET-MAD or PET-OMat) where that lies near the starting structure, and from the starting structure too where the guess goes far. A few collinear magnetic orders are tried wherever a moment survives, and the relaxation keeps the starting symmetry unless such an order lowers it. All this is at 0 K, for perfectly ordered crystals, without zero-point energy, spin–orbit coupling, a Hubbard U or long-range dispersion forces."}, "values": {"volume_Å3_per_atom": 23.83, "density_g_per_cm3": 9.39, "formation_energy_eV_per_atom": -0.255, "band_gap_eV": 0.0, "magnetic_order": "none"}, "structure": {"cell": {"a": 8.657, "c": 5.875}, "sites": [["Zr", "4d", "1/3", "2/3", 0], ["Zr", "6g", 0.246, 0, 0.25], ["Pb", "6g", 0.6091, 0, 0.25]], "relaxed_in": "PBE", "starting_structure": "a measured one from the Crystallography Open Database", "before_relaxation": {"space_group": "P6_3/mcm", "cell": {"a": 8.529, "c": 5.852}, "sites": [["Zr", "4d", "1/3", "2/3", 0], ["Zr", "6g", 0.25, 0, 0.25], ["Pb", "6g", 0.61, 0, 0.25]]}}, "measured": ["Measured at an unlisted temperature: a = 8.529 Å and c = 5.852 Å (Monatshefte für Chemie 84, 169, 1953; COD 1522609). The relaxed volume is 3.4% larger. In the measured cell, the relaxed fractional coordinates put every atom within 0.04 Å of its measured place."], "notes_on_the_results": {"notes": ["Relaxed Zr₅Pb₃: space group P6_3/mcm, 16 atoms in the primitive cell, 23.83 Å³ per atom, 9.39 g/cm³", "Neighbours: Zr1 has 8 Zr (2 at 2.94 and 6 at 3.64 Å) and 6 Pb at 3.05 Å. Zr2 has 5 Pb (2 at 2.96, 1 at 3.14 and 2 at 3.19 Å) and 10 Zr (4 at 3.63, 4 at 3.64 and 2 at 3.69 Å). Pb has 9 Zr at 2.96 to 3.19 Å and 2 Pb at 3.49 Å.", "Formation energy: −0.255 eV per atom, from hcp Zr (space group P6_3/mmc) and fcc Pb (space group Fm-3m).", "Magnetism: no moments. No lower state came from starting with parallel or opposed spins.", "Band gap (PBE): none, so it is a metal. The density of states at the Fermi level, averaged over about 0.1 eV, is 0.64 per eV per atom."]}, "run_times": {"this_calculation": ["PBE single point, 10 runs (16 atoms): from 10 s (96 k-points, light settings) to 50 s (96 k-points, spin-polarised, light settings) on 4 vCPUs (Intel Xeon), summing to 4.2 min.", "PBE single point, 2 runs (16 atoms, 96 k-points, spin-polarised, light settings): 15 to 18 s each on 16 vCPUs (AMD EPYC).", "PBE relaxation (16 atoms, 175 k-points, 5 steps): 7 s on 16 vCPUs (AMD EPYC).", "PBE single point with band energies (16 atoms, 175 k-points, bands at 78 k-points): 12 s on 16 vCPUs (AMD EPYC).", "Together these used 30 vCPU-minutes."]}}